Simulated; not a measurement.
{"formula": "SrY3Fe4O12", "space_group": "Pm", "property": "magnetic ground state among collinear orders", "method": {"name": "r²SCAN+U (U = 2.5 eV on Fe)", "program": "dft", "known_error": "On oxides and halides with a U in our tests, it told rightly whether a magnet has a net moment or is an antiferromagnet in 158 of 184, missed measured ordered moments by 0.3 μB on average, and gave an order to 10 of 11 that really have none. Its competing phases and elements may have used one too. Put on one zero, their energies agreed within 0.13 meV per atom in nine of ten, but about one magnetic run in fifty ended in another state."}, "notes": ["The moments are spins alone, and a site's is that within a sphere whose radius is about 0.4 of its atom's shortest bond.", "A label such as Fe1 counts that element's sites, in the structure's order.", "The polarisation is averaged over about 0.1 eV, and is negative since it favours the spin of the negative moments.", "Moments that are too large can reverse the polarisation's sign, as they do in iron."], "caution": "Some of these results are doubtful; see the notes after them.", "structure": {"cell": {"a": 5.358, "b": 7.577, "c": 5.602, "beta": 90.15}, "sites": [["Sr", "1a", -0.0001, 0, 0.0005], ["Y", "1a", 0.4733, 0, 0.5187], ["Y", "1b", 0.5074, 0.5, 0.3908], ["Y", "1b", 0.9731, 0.5, 0.8819], ["Fe", "2c", 0.4858, 0.2512, 0.9558], ["Fe", "2c", 0.9933, 0.2506, 0.448], ["O", "1a", 0.5564, 0, 0.9178], ["O", "1a", 0.8875, 0, 0.4395], ["O", "1b", 0.0925, 0.5, 0.4799], ["O", "1b", 0.3825, 0.5, 0.9934], ["O", "2c", 0.2004, 0.2149, 0.7427], ["O", "2c", 0.3064, 0.205, 0.2668], ["O", "2c", 0.6971, 0.3072, 0.6566], ["O", "2c", 0.7899, 0.3102, 0.1532]], "relaxed_in": "r²SCAN+U (U = 2.5 eV on Fe)", "starting_structure": "a guess, made by putting other elements into another crystal's structure, and relaxing or resizing it with learned potentials"}, "values": {"magnetic_order": "ferrimagnetic", "kind_of_order_is_decided_in_this_method": false, "net_moment_μB_per_formula_unit": 0.0, "site_moments_μB": {"Fe1": 3.8, "Fe2": -3.82, "O1": 0.11, "O2": -0.1, "O3": -0.08, "O4": 0.09}, "spin_polarisation_at_fermi_level_percent": -2, "list_of_orders": [{"order": "spins opposed in all of the Fe1–Fe1 pairs at 3.80 Å, all of the Fe1–Fe2 pairs at 3.83 Å, all of the Fe2–Fe2 pairs at 3.83 Å, none of the Fe1–Fe2 pairs at 3.86 Å and all at 3.93 Å", "energy_meV_per_magnetic_atom": -68}, {"order": "the ground state's order (spins opposed in none of the Fe1–Fe1 pairs at 3.80 Å, all of the Fe1–Fe2 pairs at 3.83 Å, none of the Fe2–Fe2 pairs at 3.83 Å, all of the Fe1–Fe2 pairs at 3.86 Å and all at 3.93 Å)", "energy_meV_per_magnetic_atom": -68}, {"order": "spins opposed in none of the Fe1–Fe1 pairs at 3.80 Å, all of the Fe1–Fe2 pairs at 3.83 Å, all of the Fe2–Fe2 pairs at 3.83 Å, none of the Fe1–Fe2 pairs at 3.86 Å and all at 3.93 Å", "energy_meV_per_magnetic_atom": -64}, {"order": "spins opposed in all of the Fe1–Fe1 pairs at 3.80 Å, all of the Fe1–Fe2 pairs at 3.83 Å, all of the Fe2–Fe2 pairs at 3.83 Å, all of the Fe1–Fe2 pairs at 3.86 Å and all at 3.93 Å", "energy_meV_per_magnetic_atom": -25}, {"order": "parallel spins", "energy_meV_per_magnetic_atom": 0}]}, "ground_state": {"method": "r²SCAN+U", "program": "dft", "energy_above_hull_meV_per_atom": 27}, "notes_on_the_results": {"notes": ["Another order lies about as low in the rougher runs, and the net moment is small, so the kind of order isn't decided.", "By their coarse meshes of k-points, the list's energies can be several meV off.", "Its opposed Fe moments are equal, as in an antiferromagnet, and it counts as ferrimagnetic only because no symmetry relates their sites. Spins are parallel out to 3.81 Å, and opposed in all of the Fe1–Fe2 pairs at 3.82 Å and in all at 3.87 Å. The pairs that O bridges at over 140° are Fe–O–Fe at 3.77 Å (145 to 147°) and 3.80 Å (147 to 154°), all parallel; and Fe–O–Fe at 3.82 to 3.94 Å (144 to 156°), all opposed.", "This is the lowest state found from 35 collinear starts. The list's distances and energies, per Fe, are from rougher runs with fewer k-points, on the structure relaxed from parallel spins. With the two compared states relaxed and with the full k-points, this state lies 76 meV per Fe below parallel spins. The order that is lowest in the list ends 0.4 meV per Fe above this one. The list leaves out further states, from −57 up.", "The electrons with a U may settle in several states, and this is the lowest that a search found in this cell.", "The ground state's Fermi level lies about 0.4 eV below a gap of about 1.6 eV, with 1 hole between them for every 20 atoms. A functional without exact exchange, or a high symmetry, can spread out a carrier that the real crystal traps.", "The crystal comes out as a metal with its U, which suits insulators: a U favours moments, and an order of charges or orbitals that would open a gap can be missed."]}}